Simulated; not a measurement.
{"formula": "Ba2CuTeO6", "space_group": "P-1", "property": "relaxed structure and ground state", "method": {"name": "r²SCAN+D4", "program": "dft", "in_general": "The crystal is relaxed with density functional theory in a plane-wave PAW code, using r²SCAN+D4, with spin. That is r²SCAN, a meta-GGA functional, with the D4 correction for dispersion forces. DFT starts from a learned potential's guess (PET-MAD or PET-OMat) where that lies near the starting structure, and from the starting structure too where the guess goes far. A few collinear magnetic orders are tried wherever a moment survives, and the relaxation keeps the starting symmetry unless such an order lowers it. All this is at 0 K, for perfectly ordered crystals, without zero-point energy, spin–orbit coupling or a Hubbard U. D4 adds an attraction between pairs of atoms, whose strength goes by their elements, their numbers of neighbours and their estimated charges, and a term for triples. For many elements the pairs' strength can change abruptly with the number of neighbours, which put steps of up to 40 meV per atom in the energies of their measured crystals as we scaled the cells. Such steps turned up with Be, Na, Mg, K, Ca, Cr, Mn, Fe, Co, Ni, Rb, Sr, Tc, Ru, Pd, In, Sn, Cs, Ba, Eu, Re, Os, Tl and Pb, though seldom with some of them. Smaller ones, of up to about 7 meV per atom, also turned up with some of the other elements, most often Mo and W."}, "notes": ["The dispersion term of r²SCAN+D4 can change abruptly with an atom's number of neighbours. As we scaled measured crystals' cells, this put steps of up to 10 meV per atom in the energies of some with Ba. We didn't check this crystal or its elements' references for such a step. One could make its cell and energy wrong."], "values": {"volume_Å3_per_atom": 14.09, "density_g_per_cm3": 6.62, "formation_energy_eV_per_atom": -2.05, "band_gap_eV": 1.16, "least_direct_gap_eV": 1.21, "magnetic_order": "antiferromagnetic", "net_spin_moment_μB_per_formula_unit": 0.0, "largest_atomic_spin_moment_μB": 0.65}, "structure": {"cell": {"a": 5.708, "b": 5.856, "c": 10.104, "alpha": 74.23, "beta": 88.76, "gamma": 61.02}, "sites": [["Ba", "2i", 0.1278, 0.7388, 0.3775], ["Ba", "2i", 0.2932, 0.4335, 0.8512], ["Cu", "2i", 0.3955, 0.1854, 0.215], ["Te", "1a", 0, 0, 0], ["Te", "1f", 0.5, 0, 0.5], ["O", "2i", 0.1559, 0.6372, 0.1251], ["O", "2i", 0.1624, 0.0954, 0.1273], ["O", "2i", 0.165, 0.2019, 0.3759], ["O", "2i", 0.3277, 0.8838, 0.91], ["O", "2i", 0.3713, 0.275, 0.5943], ["O", "2i", 0.3798, 0.7946, 0.6413]], "relaxed_in": "r²SCAN+D4", "starting_structure": "a calculated one from the Open Quantum Materials Database", "before_relaxation": {"space_group": "C2/m", "cell": {"a": 10.242, "b": 5.714, "c": 10.159, "beta": 108.12}, "sites": [["Ba", "4i", 0.1287, 0, 0.3735], ["Ba", "4i", 0.2848, 0, 0.8555], ["Cu", "4i", 0.4066, 0, 0.2169], ["Te", "2a", 0, 0, 0], ["Te", "2d", 0, 0.5, 0.5], ["O", "4i", 0.1859, 0, 0.1251], ["O", "4i", 0.3626, 0, 0.5949], ["O", "8j", 0.0502, 0.2431, 0.8876], ["O", "8j", 0.1046, 0.2678, 0.6326]]}}, "notes_on_the_results": {"notes": ["Relaxed Ba₂CuTeO₆: space group P-1, 20 atoms in the primitive cell, 14.09 Å³ per atom, 6.62 g/cm³", "The crystal began in space group C2/m with 20 atoms in the primitive cell, and lost some of that symmetry.", "Neighbours: Ba1 has 11 O at 2.71 to 3.22 Å [1 more O at 3.37 Å]. Ba2 has 12 O at 2.78 to 3.26 Å [distorted BaO₁₂ cuboctahedron]. Cu has 6 O (5 at 1.95 to 2.22 and 1 at 2.56 Å) [CuO₆ octahedron, uneven bonds, angles 71 to 99°]. Te1 and Te2 have 6 O at 1.91 to 1.95 Å [TeO₆ octahedron, angles 85 to 95°]. O1, O3 and O6 have 1 Te at 1.91 to 1.94 Å, 1 Cu at 2.02 to 2.22 Å (Te–O–Cu 87 to 163°) and 4 Ba at 2.76 to 3.24 Å. O2 has 1 Te at 1.94 Å, 1 Cu at 1.95 Å (Te–O–Cu 164°) and 4 Ba at 2.79 to 3.26 Å. O4 has 1 Te at 1.95 Å, 1 Cu at 1.96 Å (Te–O–Cu 168°) and 3 Ba (1 at 2.80, 1 at 2.95 and 1 at 3.02 Å). O5 has 1 Te at 1.92 Å, 1 Cu at 2.56 Å and 4 Ba at 2.71 to 2.94 Å. The shortest Cu–Te distance is 2.75 Å, Ba–Cu 3.40 Å, Ba–Te 3.50 Å and Ba–Ba 3.87 Å.", "DFT ends in this structure both from the starting structure and from a learned potential's guess.", "Formation energy: −2.050 eV per atom, from bcc Ba (space group Im-3m), fcc Cu (space group Fm-3m), trigonal Te (space group P3_121) and O₂ molecules.", "Magnetism: antiferromagnetic, with no net moment. Spins are opposed in all of the Cu–Cu pairs at 5.24 Å and in none at 5.37 Å. The spins form alternating (1 0 −2) layers, 3.7 Å apart. The moments within atomic spheres, whose radii are about 0.4 of each atom's shortest bond and so grow with it, are Cu ±0.65, O4 ±0.03, O2 ±0.03, O6 ±0.09, O3 ±0.08 μB.", "This is the lowest state found from 13 collinear starts. On the structure to which parallel spins first relaxed, rougher runs with fewer k-points give the states these energies in meV per Cu, by the share of Cu–Cu pairs that are opposed: this order (all at 5.29 Å, half at 5.36 Å and all at 5.48 Å), −12.2; all at 5.29 Å, half at 5.36 Å and none at 5.48 Å, −8.1; none at 5.29 Å, half at 5.36 Å and all at 5.48 Å, −7.6; all at 5.29 Å, all at 5.36 Å and all at 5.48 Å, −4.4; parallel, 0. With each relaxed and with the full k-points, this state lies 9.4 meV per Cu below parallel spins. The list leaves out further states, from −4.2 up.", "Parallel spins gain 12.2 meV per Cu by a distortion that changes the crystal's symmetry, to which an opposed order led, and the comparison allows for that.", "Band gap (r²SCAN+D4): 1.16 eV, indirect. The least direct gap is 1.21 eV. That is in the zone of the magnetic cell, which is twice as large as the crystal's primitive cell and folds its bands."]}, "run_times": {"this_calculation": ["r²SCAN+D4 single point, 3 runs (20 atoms): from 10 s (50 k-points, light settings) to 16 s (32 k-points, spin-polarised) on 4 vCPUs (AMD EPYC), summing to 42 s.", "r²SCAN+D4 single point, 24 runs (spin-polarised): from 6 s (20 atoms, 50 k-points, light settings) to 51 s (40 atoms, 84 k-points) on 16 vCPUs, summing to 7.4 min.", "r²SCAN+D4 relaxation, 3 runs (spin-polarised): from 10 s (20 atoms, 32 k-points, 6 steps) to 97 s (40 atoms, 96 k-points, 10 steps) on 16 vCPUs (AMD EPYC), summing to 2.3 min.", "r²SCAN+D4 single point with band energies, 4 runs (40 atoms, 96 k-points, spin-polarised): from 39 s (bands at 15 k-points) to 2.0 min (bands at 85 k-points) on 16 vCPUs (AMD EPYC), summing to 4.2 min.", "Together these used 3.7 vCPU-hours."]}}